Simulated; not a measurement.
{"formula": "La2Ni2Zn", "space_group": "Cmmm", "property": "orbital make-up of the electronic states", "method": {"name": "r²SCAN, with Löwdin's projections of the states", "program": "our DFT code", "known_error": "In our tests on 61 crystals, our DFT code and VASP agreed within 0.05 eV on a centre and 1 point on a share nine times in ten, but another choice of orbitals often changes a share by 10 to 60% of itself, and typically moves a centre by 0.1 eV, or by 0.3 for an early metal's d and 0.7 for a metal's p."}, "notes": ["Our DFT code projects the states on free atoms' orbitals, made orthogonal by Löwdin's method, and our own script averages over energy, so counts and shares are approximate.", "A shell's centre is the mean energy of the middle 80% of its filled states, over all its element's atoms, and its marks are the means around their 10% and 90% points. Its count includes its share of the bonds, so a formally empty shell has one too.", "In our tests against measurement (in arXiv:1505.05245 and arXiv:2007.11150), r²SCAN put the d states of Zn and Cd 1.6 to 3.2 eV too high.", "Energies are from the Fermi level, and states are counted down to −12 eV, or −17 for La 5d and Zn 3d. A shell may have gaps between its marks, so its centre is a mean and needn't be a level. Weight in a distant band can pull a mark far out, and the centre too.", "Densities of states are of both spins, and are converged to about 5%, except beside narrow peaks and in dips. Those at the Fermi level are averaged over about 0.1 eV, so beside a steep edge they take in its tail.", "The rest of the states lies in shells that aren't named, such as most elements' outer s, or in no orbital, as between the atoms. Most metals' empty p shells aren't projected on, so their neighbours' counts and shares take in part of that weight.", "The d shell of La is wide enough to take in part of the neighbours' states, so its weight in the filled states and at the Fermi level can be too high.", "The f shell of La is empty in the free atom, so its count is mixed in from other states, and its weight in the filled states and at the Fermi level depends much on the projection."], "values": {"filled_shells": {"La 5d": {"electrons_per_atom": 2.5, "centre_eV": -2.08, "lower_mark_eV": -4.3, "upper_mark_eV": -0.3}, "La 4f": {"electrons_per_atom": 0.2, "centre_eV": -1.48, "lower_mark_eV": -3.1, "upper_mark_eV": -0.2}, "Ni 3d": {"electrons_per_atom": 8.9, "centre_eV": -1.79, "lower_mark_eV": -2.6, "upper_mark_eV": -0.8}, "Zn 3d": {"electrons_per_atom": 9.9, "centre_eV": -7.13, "lower_mark_eV": -7.2, "upper_mark_eV": -7.1}}, "states_at_the_fermi_level_per_eV_per_atom": 0.77, "mean_states_per_eV_per_atom_in_ranges_from_the_fermi_level": {"−1.5 to 0 eV": 1.31, "−0.3 to 0 eV": 0.84, "0 to 0.3 eV": 0.7, "0 to 1.5 eV": 0.86}, "shares_at_the_fermi_level_percent": {"La 5d": 47, "Ni 3d": 24, "La 4f": 5, "the rest": 23}, "states_at_the_fermi_level_per_eV_per_atom_of_its_element": {"La 5d": 0.9, "La 4f": 0.099, "Ni 3d": 0.46, "Zn 3d": 0.017}}, "structure": {"cell": {"a": 3.995, "b": 13.82, "c": 3.876}, "sites": [["La", "4i", 0, 0.1309, 0], ["Ni", "4j", 0, 0.3034, 0.5], ["Zn", "2c", 0.5, 0, 0.5]], "relaxed_in": "r²SCAN", "starting_structure": "a guess, made by putting other elements into another crystal's structure, and relaxing or resizing it with learned potentials"}, "ground_state": {"method": "r²SCAN", "program": "our DFT code", "energy_above_hull_meV_per_atom": 7, "magnetic_order": "none"}, "notes_on_the_results": {"notes": ["Within 1.5 eV of the Fermi level the density of states, per eV and atom and averaged over about 0.1 eV, is highest (2.68) at −1.30 eV. It stays above half of that from −2.63 to −1.02 eV, which reaches beyond those 1.5 eV. Within 1.5 eV of the Fermi level it is lowest (0.69) at +0.15 eV."]}, "run_times": {"this_property": ["Our DFT code, r²SCAN single point with density of states (5 atoms, 9×9×9 k-mesh, 17×17×17 k-mesh for the density of states): 23 s on 16 vCPUs (AMD EPYC)."]}}